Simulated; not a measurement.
{"formula": "K2Ca2US6", "space_group": "C2/m", "property": "refractive index and optical absorption", "method": {"name": "r²SCAN+rVV10 by independent particles, moved to HSE06's gap, without excitons, local fields, phonons or spin–orbit coupling", "program": "dft", "known_error": "In our tests on 54 crystals with direct gaps over 1.2 eV, it missed the refractive index measured below the gap by 3% on average, while Abbe numbers were about a quarter too high, and absorption near the edge was often only half the measured."}, "notes": ["With an empty 5f shell, the real absorption can begin far under HSE06's gap. UO₃'s begins about 1 eV under it (Wei et al., Chem. Sci. 16, 6744, 2025), and uranyl salts absorb from 2.5 eV (Skrodzki et al., Sci. Rep. 8, 11629, 2018), though our HSE06 gives UO₂F₂ a gap of 5.0 eV. If p, d or f levels of uranium form a band edge, spin–orbit coupling mixes them, which can brighten a weak or forbidden transition, though not one that parity forbids, and can shrink the spread between polarisations. r²SCAN+rVV10 misplaces the f levels of uranium, so the transitions from or to them are unreliable.", "The onsets share the error of HSE06's gap. In our three tests on gaps that end in an empty f level, HSE06 without spin–orbit coupling lay 0 to 1.1 eV above the measured optical gap.", "Coordinates of k are in the reciprocal axes of the conventional cell.", "The remaining notes are on the crystal's structure and ground state.", "The gap in r²SCAN+rVV10 is typically 20 to 30% too narrow, by our tests.", "With spin–orbit coupling a gap in r²SCAN+rVV10 is usually too narrow, so it needn't be nearer the real one than the gap without."], "caution": "Some of these results are doubtful; see the notes after them.", "structure": {"cell": {"a": 6.985, "b": 11.907, "c": 7.704, "beta": 108.27}, "sites": [["K", "4g", 0, 0.1748, 0], ["Ca", "4h", 0, 0.3346, 0.5], ["U", "2c", 0, 0, 0.5], ["S", "4i", 0.2331, 0, 0.3012], ["S", "8j", 0.2213, 0.1533, 0.6995]], "relaxed_in": "r²SCAN+rVV10", "starting_structure": "a calculated one from the Alexandria database"}, "values": {"refractive_index_at_long_wavelengths": 2.15, "electronic_permittivity": 4.61, "refractive_index_at_589_nm": 2.3, "refractive_index_at_589_nm_by_polarisation": {"nearly perpendicular to the ab plane": 2.2, "at 5° from a": 2.34, "along b": 2.37}, "birefringence_at_long_wavelengths": 0.12, "birefringence_at_589_nm": 0.176, "abbe_number": null, "onset_of_direct_absorption_at_1_per_μm_eV": 2.88, "onset_above_band_gap_eV": 0.4, "onset_of_direct_absorption_at_10_per_μm_eV": 3.0, "direct_absorption_at_589_nm_per_μm": 0, "efficiency_of_an_ideal_solar_cell_0.5_μm_thick_by_direct_absorption_percent": 7.5}, "ground_state": {"method": "r²SCAN+rVV10", "program": "dft", "energy_above_hull_meV_per_atom": 53, "magnetic_order": "none"}, "notes_on_the_results": {"notes": ["Every transition is moved up by 1.20 eV, which makes the least direct gap 2.49 eV, as in HSE06. That is also its band gap, to within 0.02 eV.", "The transition across r²SCAN+rVV10's least direct gap, at the zone-boundary point k = (0, 1, 0), is forbidden or nearly so: its Kane energy 2|p|²/m is under 0.01 eV. The first transition at that point whose mean Kane energy is 1 eV or more lies 2.76 eV higher.", "Direct absorption that is under 1 per μm, but can still matter in a thick piece, begins at the least direct gap of 2.49 eV.", "Some polarisation reaches 1 per μm at 2.56 eV, but from 2.67 to 2.85 eV none does, and only at 2.96 eV do they all. The first polarisation lies nearly perpendicular to the bc plane and the last at 6° from c, 79° apart. In between, the strongest absorption falls back to 0.20 per μm, at 2.75 eV.", "Up to 9 eV, the mean ε₂, smoothed by 0.1 eV, has peaks of 3.9 at 3.4 eV, 3.0 at 4.9 eV, 7.8 at 5.7 eV and 3.7 at 6.8 eV.", "The mean index rises by 0.1909 from 656 to 486 nm, for an Abbe number of 6.8, which doesn't count, since the crystal absorbs at or near those wavelengths.", "Sunlight (AM1.5G) offers 6.5 mA/cm² above the band gap of 2.48 eV, of which a film 500 nm thick on a mirror, with no reflection at its front, absorbs 3.8. With only the radiative loss of a perfect absorber with that gap, a film's efficiency would be 7.5%.", "Spin–orbit coupling, which is left out, narrows the least direct gap by 0.19 eV, and may move the onsets by as much.", "A weaker band lies below the main absorption, and the onset at 1 per μm may be either's."]}, "run_times": {"this_property": ["HSE06 single point with band energies (11 atoms, 63 k-points, bands at 5 k-points): 2.7 min on 16 vCPUs (AMD EPYC).", "r²SCAN+rVV10 single point with independent-particle optics (11 atoms, 63 k-points, 121 bands, k·p interpolation between the k-points): 2.0 min on 4 vCPUs (Intel Xeon).", "r²SCAN+rVV10 single point with independent-particle optics (11 atoms, 63 k-points, 1 k-point for the optics, 40 empty bands): 71 s on 4 vCPUs (Intel Xeon).", "Together these used 55 vCPU-minutes."]}}